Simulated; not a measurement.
{"material": "PdGe on AlGaN₂(0001)", "family": "contacts to nitride semiconductors", "design": {"semiconductor": "AlGaN2", "face": "(0001)", "contact": "PdGe"}, "name": "PdGe on AlGaN₂(0001)", "semiconductor": "AlGaN2", "semiconductor_face": "(0001)", "contact": "PdGe", "contact_structure": "MnP type", "contact_space_group": "Pnma", "spin": "none, so any magnetic order is left out", "terminating_element": null, "segregated_element": null, "method": "Periodic cells of alternating semiconductor and contact, each with two interfaces and its own orientation of the contact, which takes the strain. The learned potential PET-MAD chose each cell's endings and arrangement. Our DFT code then relaxed all but the semiconductor's middle in r²SCAN (PAW, 480 eV). A barrier joins r²SCAN's Fermi level to the bulk's HSE06 band edges through the electrostatic potential in that middle, with spin–orbit coupling in the valence edge. It is the named face's, and the interface energy is the mean of that face's and the opposite one's. The interface energy is against the bulk semiconductor and the strained contact, whose strain energy is the learned potential's, at the chemical potentials given, which are in the middle of any range that is left free, and against the pure element for any added atoms. That with no reservoir has each cell at the potentials that favour it least, of those that the two crystals allow with the difference between the two mixed elements held as given. A relaxation has settled once its forces are under 0.12 eV/Å and the next step promises under 0.03 eV, or once they are under 0.35 eV/Å and two steps have gained under 0.03 eV.", "check_against_measurements": {"summary": "This method failed its comparison with measurements on such contacts. Against published electron barriers of 13 contacts on GaN and AlN, it was 1.16 eV off (root mean square), though studies of n-type and p-type layers differ by more than that among themselves. Within one study, the difference between two contacts was 1.00 eV off, which is worse than the 0.42 eV of predicting none. AlGaN₂, BN, most compounds and interface energies are unchecked. That comparison came before the search was made to favour stoichiometric faces, and a rerun of most of its cases was still worse than predicting none. The calculated gaps of GaN and AlN are 3.15 and 5.61 eV, against a measured 3.43 (Liu et al., MRS Proceedings) and 6.02 (Physical Review B 82, 075208, 2010). So these values are this method's, and aren't known to be a real contact's.", "properties": {}}, "notes": ["across this face the ordered alloy is a stack of pure planes, and each face is tried with only three of its four endings, so which parent compound's layer the contact meets, and a surplus of up to a plane, needn't be a preference", "on this polar face the barrier is rough, as the potential's slope in the semiconductor's middle is followed in a straight line to the face", "every interface is clean and at 0 K; the search lets the outer 3 to 4 Å of each crystal mix, which for a reactive metal can take up most or all of the contact, as that may be only 11 Å thick", "the search is short and can miss the lowest arrangement, and the barriers have no image lowering or band bending", "the k-mesh is shifted to leave out the zone's centre, so states at a band's very edge aren't sampled; a negative barrier means that the Fermi level lies in the band, and its size is rough", "VASP supplied the band edges' small steps from the k-mesh to the true extrema, and the spin–orbit shift", "the two mixed elements' chemical potentials differ as the energies of formation of AlN and GaN do, or as nearly as the contact allows", "in choosing the cells, any more or less N than a stoichiometric face has was priced at whichever end of the semiconductor's range of chemical potentials favours it least", "AlGaN₂ is an ordered crystal, which stands for the alloy with equal parts", "the search could add or remove outer atoms, so the element that meets the contact needn't be the one that usually ends this face"], "electron_barrier_eV": 2.01, "hole_barrier_eV": 2.18, "hse06_band_gap_eV": 4.18, "interface_energy_J_per_m2": 1.57, "interface_energy_with_no_reservoir_J_per_m2": 1.74, "values_are": "means over the cells", "cells_without_a_result": 0, "barrier_standard_error_eV": 0.19, "barrier_standard_error_is": "from the 0.27 eV by which such a contact's cells usually scatter", "chemical_potentials_against_the_elements_eV": {"Al": -2.6, "Ga": -0.65, "N": -0.65, "Pd": -0.42, "Ge": -0.42}, "cells": [{"contact_face": "(010)", "contact_strains_percent": [0.1, -5.7], "area_angstrom2": 34.3, "formula": "Al16Ga20Ge16N36Pd16", "electron_barrier_eV": 2.14, "hole_barrier_eV": 2.05, "interface_energy_J_per_m2": 1.33, "rough_electron_barrier_at_the_opposite_face_eV": 2.23, "k_mesh": [6, 4, 1], "largest_force_eV_per_angstrom": 0.079, "relaxation_settled": true, "thickest_mixed_layer_angstrom": 0.0, "contact_atoms": 32, "contact_atoms_over_3.6_angstrom_from_the_semiconductors": 24, "structure_from_the_learned_potential": {"lattice_angstrom": [[0.0, 5.448, 0.0], [-6.291, 0.0, 0.0], [-1.551, 0.577, 38.328]], "species": ["Ge", "Ge", "Pd", "Pd", "Pd", "Pd", "Ge", "Ge", "N", "N", "N", "N", "Ga", "Ga", "Ga", "Ga", "N", "N", "N", "N", "Al", "Al", "Al", "Al", "N", "N", "N", "N", "Ga", "Ga", "Ga", "Ga", "N", "N", "N", "N", "Al", "Al", "Al", "Al", "N", "N", "N", "N", "Ga", "Ga", "Ga", "Ga", "N", "N", "N", "N", "Al", "Al", "Al", "Al", "N", "N", "N", "N", "Ga", "Ga", "Ga", "Ga", "N", "N", "N", "N", "Al", "Al", "Al", "Al", "N", "N", "N", "N", "Ga", "Ga", "Ga", "Ga", "Ge", "Ge", "Pd", "Pd", "Pd", "Pd", "Ge", "Ge", "Pd", "Pd", "Ge", "Ge", "Ge", "Ge", "Pd", "Pd", "Pd", "Pd", "Ge", "Ge", "Ge", "Ge", "Pd", "Pd"], "cartesian_positions_angstrom": [[-1.827, 1.675, -14.317], [-6.039, 4.401, -14.317], [-4.267, 0.738, -14.174], [-3.598, 3.463, -14.173], [-0.452, 0.566, -12.591], [-1.122, 3.288, -12.59], [-5.071, 2.433, -12.415], [-2.792, 5.156, -12.413], [-4.721, 2.696, -10.557], [-3.144, 5.421, -10.555], [-0.012, 0.024, -10.466], [-1.561, 2.748, -10.465], [-4.751, 4.548, -9.908], [-3.113, 1.824, -9.908], [-1.54, 4.531, -9.801], [-0.032, 1.807, -9.801], [-4.714, 4.53, -7.933], [-3.15, 1.807, -7.933], [-6.286, 1.823, -7.861], [-1.578, 4.547, -7.861], [-6.283, 5.446, -7.312], [-1.581, 2.722, -7.312], [-3.154, 0.001, -7.321], [-4.71, 2.724, -7.32], [-3.151, 5.452, -5.432], [-4.714, 2.728, -5.431], [0.004, -0.003, -5.425], [-1.578, 2.721, -5.425], [-4.717, 4.54, -4.753], [-6.29, 1.817, -4.76], [-1.575, 4.541, -4.76], [-3.148, 1.816, -4.753], [-4.718, 4.54, -2.798], [-6.291, 1.816, -2.798], [-1.573, 4.54, -2.798], [-3.145, 1.816, -2.798], [-3.145, 5.448, -2.226], [-4.718, 2.724, -2.226], [0.0, 0.0, -2.226], [-1.573, 2.724, -2.226], [-3.145, 5.448, -0.334], [-4.718, 2.724, -0.334], [0.0, 0.0, -0.334], [-1.573, 2.724, -0.334], [-4.718, 4.54, 0.334], [-6.291, 1.816, 0.334], [-1.573, 4.54, 0.334], [-3.145, 1.816, 0.334], [-4.718, 4.54, 2.3], [-6.291, 1.816, 2.3], [-1.573, 4.54, 2.3], [-3.145, 1.816, 2.3], [-3.145, 5.448, 2.872], [-4.718, 2.724, 2.872], [0.0, 0.0, 2.872], [-1.573, 2.724, 2.872], [-3.146, 5.45, 4.772], [-4.716, 2.724, 4.771], [-0.004, -0.001, 4.772], [-1.574, 2.725, 4.772], [-4.719, 4.541, 5.422], [-6.291, 1.817, 5.421], [-1.576, 4.54, 5.43], [-3.144, 1.816, 5.43], [-4.72, 4.541, 7.39], [-6.289, 1.817, 7.389], [-1.579, 4.539, 7.407], [-3.139, 1.815, 7.408], [0.001, 0.003, 7.948], [-4.719, 2.727, 7.949], [-1.561, 2.722, 7.962], [-3.157, -0.002, 7.962], [-0.008, 0.004, 9.847], [-4.712, 2.728, 9.849], [-1.544, 2.72, 9.883], [-3.177, 5.445, 9.884], [-1.59, 4.544, 10.503], [-3.13, 1.821, 10.504], [-6.261, 1.809, 10.563], [-4.75, 4.534, 10.563], [-1.222, 4.988, 12.914], [-3.457, 2.262, 12.925], [-5.847, 1.371, 13.088], [-5.127, 4.097, 13.092], [-1.977, 1.182, 14.765], [-2.698, 3.907, 14.763], [-4.355, 0.289, 14.764], [-0.321, 3.011, 14.764], [-5.856, 1.295, 16.571], [-5.11, 4.019, 16.57], [-1.307, 4.977, 16.638], [-3.369, 2.252, 16.64], [-4.452, 0.261, 18.444], [-0.224, 2.985, 18.444], [-1.96, 1.226, 18.496], [-2.714, 3.95, 18.495], [-5.844, 1.3, 20.319], [-5.123, 4.025, 20.32], [-1.282, 4.973, 20.339], [-3.395, 2.249, 20.339], [-4.476, 0.269, 22.22], [-0.2, 2.992, 22.22], [-1.941, 1.238, 22.16], [-2.734, 3.961, 22.163]]}, "structure_relaxed_in_r2scan": {"lattice_angstrom": [[0.0, 5.448, 0.0], [-6.291, 0.0, 0.0], [-1.554, 0.587, 38.29]], "species": ["Ge", "Ge", "Pd", "Pd", "Pd", "Pd", "Ge", "Ge", "N", "N", "N", "N", "Ga", "Ga", "Ga", "Ga", "N", "N", "N", "N", "Al", "Al", "Al", "Al", "N", "N", "N", "N", "Ga", "Ga", "Ga", "Ga", "N", "N", "N", "N", "Al", "Al", "Al", "Al", "N", "N", "N", "N", "Ga", "Ga", "Ga", "Ga", "N", "N", "N", "N", "Al", "Al", "Al", "Al", "N", "N", "N", "N", "Ga", "Ga", "Ga", "Ga", "N", "N", "N", "N", "Al", "Al", "Al", "Al", "N", "N", "N", "N", "Ga", "Ga", "Ga", "Ga", "Ge", "Ge", "Pd", "Pd", "Pd", "Pd", "Ge", "Ge", "Pd", "Pd", "Ge", "Ge", "Ge", "Ge", "Pd", "Pd", "Pd", "Pd", "Ge", "Ge", "Ge", "Ge", "Pd", "Pd"], "cartesian_positions_angstrom": [[-1.833, 1.686, -14.311], [-6.031, 4.41, -14.311], [-4.284, 0.748, -14.166], [-3.58, 3.472, -14.166], [-0.463, 0.588, -12.571], [-1.111, 3.312, -12.571], [-5.074, 2.445, -12.421], [-2.791, 5.169, -12.421], [-4.724, 2.698, -10.556], [-3.14, 5.422, -10.556], [-0.016, 0.023, -10.441], [-1.558, 2.747, -10.441], [-4.749, 4.549, -9.915], [-3.115, 1.825, -9.915], [-1.545, 4.534, -9.804], [-0.028, 1.81, -9.804], [-4.711, 4.53, -7.925], [-3.153, 1.806, -7.925], [-6.283, 1.823, -7.85], [-1.581, 4.547, -7.85], [-6.282, 5.445, -7.318], [-1.582, 2.721, -7.318], [-3.155, 0.002, -7.32], [-4.709, 2.726, -7.32], [-3.151, 5.452, -5.423], [-4.713, 2.728, -5.423], [0.005, -0.002, -5.421], [-1.578, 2.722, -5.421], [-4.717, 4.541, -4.756], [-6.29, 1.817, -4.766], [-1.574, 4.541, -4.766], [-3.147, 1.817, -4.756], [-4.718, 4.54, -2.798], [-6.291, 1.816, -2.798], [-1.573, 4.54, -2.798], [-3.145, 1.816, -2.798], [-3.145, 5.448, -2.226], [-4.718, 2.724, -2.226], [0.0, 0.0, -2.226], [-1.573, 2.724, -2.226], [-3.145, 5.448, -0.334], [-4.718, 2.724, -0.334], [0.0, 0.0, -0.334], [-1.573, 2.724, -0.334], [-4.718, 4.54, 0.334], [-6.291, 1.816, 0.334], [-1.573, 4.54, 0.334], [-3.145, 1.816, 0.334], [-4.718, 4.54, 2.3], [-6.291, 1.816, 2.3], [-1.573, 4.54, 2.3], [-3.145, 1.816, 2.3], [-3.145, 5.448, 2.872], [-4.718, 2.724, 2.872], [0.0, 0.0, 2.872], [-1.573, 2.724, 2.872], [-3.143, 5.447, 4.766], [-4.714, 2.721, 4.766], [-0.001, -0.003, 4.766], [-1.572, 2.723, 4.766], [-4.716, 4.538, 5.427], [-6.289, 1.814, 5.427], [-1.574, 4.537, 5.435], [-3.141, 1.813, 5.435], [-4.717, 4.535, 7.384], [-6.285, 1.811, 7.384], [-1.575, 4.531, 7.4], [-3.137, 1.807, 7.4], [0.004, -0.002, 7.962], [-4.715, 2.722, 7.962], [-1.559, 2.714, 7.977], [-3.152, -0.01, 7.978], [-0.001, -0.001, 9.845], [-4.707, 2.722, 9.846], [-1.539, 2.709, 9.881], [-3.168, 5.433, 9.881], [-1.58, 4.534, 10.529], [-3.127, 1.81, 10.529], [-6.253, 1.805, 10.581], [-4.745, 4.53, 10.581], [-1.21, 4.964, 12.917], [-3.482, 2.24, 12.919], [-5.883, 1.379, 13.093], [-5.1, 4.104, 13.094], [-2.001, 1.194, 14.744], [-2.689, 3.918, 14.745], [-4.364, 0.296, 14.774], [-0.325, 3.019, 14.776], [-5.861, 1.31, 16.581], [-5.116, 4.035, 16.581], [-1.314, 4.99, 16.634], [-3.373, 2.266, 16.635], [-4.46, 0.275, 18.443], [-0.225, 2.999, 18.443], [-1.965, 1.253, 18.495], [-2.719, 3.976, 18.495], [-5.841, 1.318, 20.322], [-5.133, 4.042, 20.323], [-1.278, 4.991, 20.317], [-3.405, 2.267, 20.317], [-4.469, 0.288, 22.206], [-0.214, 3.012, 22.206], [-1.955, 1.253, 22.131], [-2.728, 3.977, 22.131]]}}, {"contact_face": "(100)", "contact_strains_percent": [2.1, 0.1], "area_angstrom2": 68.5, "formula": "Al32Ga40Ge30N72Pd37", "electron_barrier_eV": 1.87, "hole_barrier_eV": 2.31, "interface_energy_J_per_m2": 1.81, "rough_electron_barrier_at_the_opposite_face_eV": 2.98, "k_mesh": [4, 4, 1], "largest_force_eV_per_angstrom": 0.115, "relaxation_settled": true, "thickest_mixed_layer_angstrom": 0.0, "contact_atoms": 67, "contact_atoms_over_3.6_angstrom_from_the_semiconductors": 47, "structure_from_the_learned_potential": {"lattice_angstrom": [[6.291, 0.0, 0.0], [0.0, 10.896, 0.0], [0.486, -2.581, 39.361]], "species": ["Pd", "Pd", "Pd", "Pd", "Pd", "Pd", "Ge", "Ge", "Ge", "Ge", "Ge", "Pd", "Pd", "Pd", "Pd", "Pd", "Ge", "Pd", "N", "N", "N", "N", "N", "N", "N", "N", "Ga", "Ga", "Ga", "Ga", "Ga", "Ga", "Ga", "Ga", "N", "N", "N", "N", "N", "N", "N", "N", "Al", "Al", "Al", "Al", "Al", "Al", "Al", "Al", "N", "N", "N", "N", "N", "N", "N", "N", "Ga", "Ga", "Ga", "Ga", "Ga", "Ga", "Ga", "Ga", "N", "N", "N", "N", "N", "N", "N", "N", "Al", "Al", "Al", "Al", "Al", "Al", "Al", "Al", "N", "N", "N", "N", "N", "N", "N", "N", "Ga", "Ga", "Ga", "Ga", "Ga", "Ga", "Ga", "Ga", "N", "N", "N", "N", "N", "N", "N", "N", "Al", "Al", "Al", "Al", "Al", "Al", "Al", "Al", "N", "N", "N", "N", "N", "N", "N", "N", "Ga", "Ga", "Ga", "Ga", "Ga", "Ga", "Ga", "Ga", "N", "N", "N", "N", "N", "N", "N", "N", "Al", "Al", "Al", "Al", "Al", "Al", "Al", "Al", "N", "N", "N", "N", "N", "N", "N", "N", "Ga", "Ga", "Ga", "Ga", "Ga", "Ga", "Ga", "Ga", "Pd", "Pd", "Pd", "Pd", "Pd", "Pd", "Pd", "Ge", "Ge", "Ge", "Ge", "Ge", "Ge", "Pd", "Pd", "Pd", "Pd", "Pd", "Pd", "Ge", "Ge", "Ge", "Ge", "Ge", "Ge", "Pd", "Pd", "Pd", "Pd", "Pd", "Pd", "Ge", "Ge", "Ge", "Ge", "Ge", "Ge", "Pd", "Pd", "Pd", "Pd", "Pd", "Pd", "Ge", "Ge", "Ge", "Ge", "Ge", "Ge"], "cartesian_positions_angstrom": [[4.763, 1.716, -15.284], [4.773, 9.163, -15.278], [0.986, 3.536, -15.212], [4.734, 5.439, -15.212], [0.977, 7.35, -15.206], [0.952, 10.886, -15.215], [3.368, 7.264, -14.188], [3.39, 3.609, -14.159], [3.459, 10.872, -13.844], [0.199, 1.745, -13.449], [0.219, 9.161, -13.417], [3.803, 5.456, -12.554], [4.276, 8.823, -12.541], [4.269, 1.995, -12.529], [1.627, 3.372, -12.482], [1.621, 7.49, -12.476], [0.106, 5.431, -12.428], [1.555, 0.039, -12.34], [6.29, 5.443, -10.508], [4.687, 8.211, -10.509], [0.089, 10.894, -10.526], [4.692, 2.657, -10.506], [3.197, 5.451, -10.49], [3.077, 10.894, -10.506], [1.562, 2.786, -10.437], [1.564, 8.103, -10.43], [4.734, 10.053, -9.958], [0.007, 1.8, -9.9], [4.72, 4.464, -9.872], [6.236, 7.294, -9.866], [3.105, 1.796, -9.845], [3.169, 7.263, -9.838], [1.617, 4.58, -9.816], [1.575, 9.929, -9.799], [4.721, 10.005, -7.93], [4.728, 4.524, -7.899], [6.272, 7.259, -7.893], [6.293, 1.816, -7.898], [1.579, 4.561, -7.868], [3.152, 7.259, -7.869], [3.135, 1.815, -7.873], [1.574, 9.966, -7.849], [6.288, 0.002, -7.335], [3.15, 10.891, -7.328], [4.714, 8.194, -7.334], [1.565, 2.726, -7.324], [4.72, 2.708, -7.327], [1.567, 8.153, -7.313], [3.164, 5.449, -7.311], [6.284, 5.451, -7.317], [-0.002, 0.001, -5.429], [3.146, -0.002, -5.425], [1.569, 2.727, -5.423], [-0.003, 5.448, -5.421], [4.717, 2.722, -5.425], [3.151, 5.446, -5.416], [1.569, 8.163, -5.416], [4.717, 8.181, -5.429], [4.719, 9.993, -4.761], [1.571, 9.987, -4.768], [-0.001, 1.815, -4.764], [4.72, 4.535, -4.758], [3.143, 1.815, -4.766], [1.573, 4.541, -4.762], [-0.006, 7.266, -4.761], [3.148, 7.266, -4.763], [4.718, 9.988, -2.798], [1.573, 9.988, -2.798], [0.0, 1.816, -2.798], [4.718, 4.54, -2.798], [3.145, 1.816, -2.798], [1.573, 4.54, -2.798], [0.0, 7.264, -2.798], [3.145, 7.264, -2.798], [0.0, 0.0, -2.226], [3.145, 0.0, -2.226], [1.573, 2.724, -2.226], [0.0, 5.448, -2.226], [4.718, 2.724, -2.226], [3.145, 5.448, -2.226], [1.573, 8.172, -2.226], [4.718, 8.172, -2.226], [0.0, 0.0, -0.334], [3.145, 0.0, -0.334], [1.573, 2.724, -0.334], [0.0, 5.448, -0.334], [4.718, 2.724, -0.334], [3.145, 5.448, -0.334], [1.573, 8.172, -0.334], [4.718, 8.172, -0.334], [4.718, 9.988, 0.334], [1.573, 9.988, 0.334], [0.0, 1.816, 0.334], [4.718, 4.54, 0.334], [3.145, 1.816, 0.334], [1.573, 4.54, 0.334], [0.0, 7.264, 0.334], [3.145, 7.264, 0.334], [4.718, 9.988, 2.3], [1.573, 9.988, 2.3], [0.0, 1.816, 2.3], [4.718, 4.54, 2.3], [3.145, 1.816, 2.3], [1.573, 4.54, 2.3], [0.0, 7.264, 2.3], [3.145, 7.264, 2.3], [0.0, 0.0, 2.872], [3.145, 0.0, 2.872], [1.573, 2.724, 2.872], [0.0, 5.448, 2.872], [4.718, 2.724, 2.872], [3.145, 5.448, 2.872], [1.573, 8.172, 2.872], [4.718, 8.172, 2.872], [-0.004, -0.002, 4.771], [3.143, 0.002, 4.767], [1.572, 2.727, 4.77], [-0.001, 5.45, 4.772], [4.714, 2.727, 4.771], [3.149, 5.447, 4.774], [1.57, 8.17, 4.772], [4.718, 8.171, 4.774], [4.711, 9.988, 5.427], [1.573, 9.989, 5.419], [-0.002, 1.818, 5.416], [4.724, 4.541, 5.432], [3.144, 1.816, 5.425], [1.572, 4.544, 5.422], [-0.001, 7.264, 5.434], [3.145, 7.264, 5.424], [1.574, 9.989, 7.386], [1.576, 4.549, 7.392], [-0.003, 1.819, 7.381], [3.144, 7.26, 7.396], [3.142, 1.817, 7.4], [4.703, 9.987, 7.4], [0.001, 7.262, 7.415], [4.734, 4.536, 7.418], [6.289, 10.896, 7.924], [3.151, 5.445, 7.945], [4.719, 2.711, 7.954], [1.565, 2.734, 7.94], [1.577, 8.181, 7.952], [4.711, 8.169, 7.959], [3.13, 0.006, 7.972], [0.018, 5.449, 7.984], [6.282, 10.89, 9.803], [1.54, 2.753, 9.829], [3.173, 5.429, 9.85], [1.588, 8.186, 9.858], [4.698, 8.167, 9.87], [3.114, 0.022, 9.902], [4.708, 2.694, 9.883], [0.036, 5.447, 9.931], [4.739, 4.521, 10.474], [4.71, 10.002, 10.483], [3.139, 7.244, 10.539], [0.026, 1.774, 10.542], [0.017, 7.304, 10.565], [3.08, 1.845, 10.555], [1.53, 10.011, 10.596], [1.616, 4.536, 10.622], [1.267, 0.784, 12.757], [1.229, 8.602, 12.775], [5.368, 2.652, 12.775], [2.439, 6.114, 12.793], [2.482, 3.262, 12.769], [5.299, 6.8, 12.84], [5.199, 10.147, 12.901], [3.602, 8.462, 13.526], [3.65, 0.976, 13.535], [4.274, 4.701, 13.667], [0.723, 6.572, 14.543], [0.739, 2.785, 14.524], [0.708, 10.128, 14.645], [2.15, 4.684, 15.482], [4.561, 2.872, 15.55], [4.562, 6.476, 15.594], [2.2, 1.035, 15.629], [2.196, 8.321, 15.64], [4.575, 10.128, 15.677], [6.024, 4.669, 16.588], [5.981, 8.295, 16.657], [5.984, 1.067, 16.649], [2.856, 2.887, 17.353], [2.837, 6.462, 17.373], [2.831, 10.129, 17.429], [5.3, 2.886, 18.429], [5.301, 6.46, 18.424], [5.306, 10.138, 18.46], [1.413, 4.658, 18.439], [1.414, 8.286, 18.466], [1.419, 1.09, 18.463], [3.846, 4.665, 19.503], [3.876, 8.295, 19.489], [3.861, 1.069, 19.503], [0.702, 2.865, 20.27], [0.716, 6.472, 20.24], [0.733, 10.137, 20.24], [4.544, 2.866, 21.308], [4.572, 6.459, 21.268], [4.576, 10.159, 21.27], [2.147, 4.687, 21.326], [2.16, 8.306, 21.293], [2.15, 1.038, 21.323], [5.986, 4.662, 22.424], [6.009, 8.305, 22.314], [5.986, 1.06, 22.422], [2.771, 2.86, 23.117], [2.865, 6.53, 23.082], [2.862, 10.085, 23.076]]}, "structure_relaxed_in_r2scan": {"lattice_angstrom": [[6.291, 0.0, 0.0], [0.0, 10.896, 0.0], [0.482, -2.583, 39.335]], "species": ["Pd", "Pd", "Pd", "Pd", "Pd", "Pd", "Ge", "Ge", "Ge", "Ge", "Ge", "Pd", "Pd", "Pd", "Pd", "Pd", "Ge", "Pd", "N", "N", "N", "N", "N", "N", "N", "N", "Ga", "Ga", "Ga", "Ga", "Ga", "Ga", "Ga", "Ga", "N", "N", "N", "N", "N", "N", "N", "N", "Al", "Al", "Al", "Al", "Al", "Al", "Al", "Al", "N", "N", "N", "N", "N", "N", "N", "N", "Ga", "Ga", "Ga", "Ga", "Ga", "Ga", "Ga", "Ga", "N", "N", "N", "N", "N", "N", "N", "N", "Al", "Al", "Al", "Al", "Al", "Al", "Al", "Al", "N", "N", "N", "N", "N", "N", "N", "N", "Ga", "Ga", "Ga", "Ga", "Ga", "Ga", "Ga", "Ga", "N", "N", "N", "N", "N", "N", "N", "N", "Al", "Al", "Al", "Al", "Al", "Al", "Al", "Al", "N", "N", "N", "N", "N", "N", "N", "N", "Ga", "Ga", "Ga", "Ga", "Ga", "Ga", "Ga", "Ga", "N", "N", "N", "N", "N", "N", "N", "N", "Al", "Al", "Al", "Al", "Al", "Al", "Al", "Al", "N", "N", "N", "N", "N", "N", "N", "N", "Ga", "Ga", "Ga", "Ga", "Ga", "Ga", "Ga", "Ga", "Pd", "Pd", "Pd", "Pd", "Pd", "Pd", "Pd", "Ge", "Ge", "Ge", "Ge", "Ge", "Ge", "Pd", "Pd", "Pd", "Pd", "Pd", "Pd", "Ge", "Ge", "Ge", "Ge", "Ge", "Ge", "Pd", "Pd", "Pd", "Pd", "Pd", "Pd", "Ge", "Ge", "Ge", "Ge", "Ge", "Ge", "Pd", "Pd", "Pd", "Pd", "Pd", "Pd", "Ge", "Ge", "Ge", "Ge", "Ge", "Ge"], "cartesian_positions_angstrom": [[4.769, 1.748, -15.243], [4.781, 9.13, -15.238], [0.988, 3.566, -15.196], [4.813, 5.442, -15.174], [0.984, 7.336, -15.191], [0.957, 10.884, -15.175], [3.39, 7.248, -14.203], [3.414, 3.631, -14.176], [3.443, 10.88, -13.896], [0.229, 1.772, -13.457], [0.232, 9.142, -13.415], [3.813, 5.455, -12.538], [4.294, 8.834, -12.52], [4.305, 1.999, -12.514], [1.697, 3.347, -12.465], [1.681, 7.532, -12.458], [0.152, 5.434, -12.433], [1.586, 0.039, -12.336], [6.27, 5.444, -10.517], [4.679, 8.21, -10.506], [0.088, 10.898, -10.53], [4.689, 2.653, -10.499], [3.168, 5.446, -10.489], [3.066, 10.893, -10.514], [1.557, 2.785, -10.421], [1.553, 8.106, -10.411], [4.73, 10.056, -9.965], [0.005, 1.802, -9.896], [4.699, 4.464, -9.88], [6.23, 7.293, -9.864], [3.095, 1.796, -9.85], [3.158, 7.26, -9.84], [1.595, 4.577, -9.814], [1.568, 9.924, -9.799], [4.718, 10.006, -7.932], [4.718, 4.525, -7.902], [6.266, 7.257, -7.889], [6.287, 1.814, -7.894], [1.568, 4.56, -7.862], [3.149, 7.257, -7.865], [3.129, 1.812, -7.871], [1.569, 9.965, -7.843], [6.285, 0.002, -7.331], [3.145, 10.891, -7.325], [4.71, 8.193, -7.333], [1.561, 2.724, -7.323], [4.714, 2.709, -7.327], [1.564, 8.152, -7.312], [3.155, 5.448, -7.31], [6.276, 5.45, -7.314], [-0.004, 0.0, -5.424], [3.145, -0.002, -5.421], [1.567, 2.727, -5.42], [-0.008, 5.448, -5.417], [4.715, 2.722, -5.423], [3.149, 5.446, -5.414], [1.567, 8.162, -5.413], [4.715, 8.181, -5.426], [4.717, 9.992, -4.764], [1.57, 9.986, -4.773], [-0.003, 1.815, -4.768], [4.717, 4.534, -4.762], [3.141, 1.815, -4.77], [1.57, 4.542, -4.766], [-0.009, 7.266, -4.764], [3.147, 7.266, -4.767], [4.718, 9.988, -2.798], [1.573, 9.988, -2.798], [0.0, 1.816, -2.798], [4.718, 4.54, -2.798], [3.145, 1.816, -2.798], [1.573, 4.54, -2.798], [0.0, 7.264, -2.798], [3.145, 7.264, -2.798], [0.0, 0.0, -2.226], [3.145, 0.0, -2.226], [1.573, 2.724, -2.226], [0.0, 5.448, -2.226], [4.718, 2.724, -2.226], [3.145, 5.448, -2.226], [1.573, 8.172, -2.226], [4.718, 8.172, -2.226], [0.0, 0.0, -0.334], [3.145, 0.0, -0.334], [1.573, 2.724, -0.334], [0.0, 5.448, -0.334], [4.718, 2.724, -0.334], [3.145, 5.448, -0.334], [1.573, 8.172, -0.334], [4.718, 8.172, -0.334], [4.718, 9.988, 0.334], [1.573, 9.988, 0.334], [0.0, 1.816, 0.334], [4.718, 4.54, 0.334], [3.145, 1.816, 0.334], [1.573, 4.54, 0.334], [0.0, 7.264, 0.334], [3.145, 7.264, 0.334], [4.718, 9.988, 2.3], [1.573, 9.988, 2.3], [0.0, 1.816, 2.3], [4.718, 4.54, 2.3], [3.145, 1.816, 2.3], [1.573, 4.54, 2.3], [0.0, 7.264, 2.3], [3.145, 7.264, 2.3], [0.0, 0.0, 2.872], [3.145, 0.0, 2.872], [1.573, 2.724, 2.872], [0.0, 5.448, 2.872], [4.718, 2.724, 2.872], [3.145, 5.448, 2.872], [1.573, 8.172, 2.872], [4.718, 8.172, 2.872], [-0.002, -0.003, 4.77], [3.145, 0.001, 4.765], [1.576, 2.727, 4.768], [0.003, 5.451, 4.77], [4.717, 2.728, 4.768], [3.153, 5.447, 4.772], [1.573, 8.169, 4.771], [4.721, 8.171, 4.772], [4.711, 9.987, 5.431], [1.576, 9.987, 5.426], [0.0, 1.818, 5.417], [4.728, 4.541, 5.435], [3.147, 1.814, 5.428], [1.576, 4.545, 5.426], [0.002, 7.264, 5.44], [3.147, 7.264, 5.43], [1.576, 9.986, 7.385], [1.583, 4.547, 7.388], [0.002, 1.817, 7.371], [3.148, 7.259, 7.394], [3.147, 1.814, 7.392], [4.703, 9.985, 7.394], [0.005, 7.261, 7.413], [4.742, 4.536, 7.409], [6.288, 10.895, 7.934], [3.16, 5.443, 7.956], [4.725, 2.709, 7.962], [1.571, 2.73, 7.946], [1.582, 8.177, 7.973], [4.716, 8.169, 7.978], [3.133, 0.004, 7.989], [0.024, 5.448, 7.997], [6.274, 10.892, 9.799], [1.547, 2.743, 9.826], [3.198, 5.42, 9.851], [1.604, 8.178, 9.87], [4.711, 8.167, 9.873], [3.114, 0.022, 9.906], [4.714, 2.688, 9.871], [0.055, 5.44, 9.931], [4.762, 4.506, 10.509], [4.708, 9.998, 10.524], [3.165, 7.234, 10.581], [0.028, 1.772, 10.576], [0.026, 7.298, 10.606], [3.094, 1.846, 10.585], [1.521, 10.014, 10.598], [1.642, 4.528, 10.604], [1.267, 0.797, 12.744], [1.207, 8.613, 12.743], [5.315, 2.671, 12.768], [2.434, 6.154, 12.806], [2.477, 3.266, 12.76], [5.246, 6.795, 12.844], [5.19, 10.157, 12.933], [3.589, 8.49, 13.561], [3.652, 0.972, 13.599], [4.234, 4.709, 13.698], [0.693, 6.558, 14.523], [0.709, 2.801, 14.488], [0.731, 10.13, 14.638], [2.13, 4.676, 15.47], [4.558, 2.88, 15.553], [4.563, 6.461, 15.6], [2.17, 1.064, 15.631], [2.182, 8.299, 15.629], [4.557, 10.131, 15.683], [6.009, 4.668, 16.599], [5.973, 8.292, 16.626], [5.975, 1.074, 16.62], [2.85, 2.893, 17.347], [2.832, 6.462, 17.357], [2.818, 10.134, 17.416], [5.288, 2.871, 18.415], [5.294, 6.475, 18.413], [5.292, 10.14, 18.439], [1.406, 4.666, 18.425], [1.416, 8.285, 18.432], [1.409, 1.09, 18.442], [3.84, 4.665, 19.494], [3.874, 8.3, 19.49], [3.85, 1.072, 19.499], [0.686, 2.867, 20.251], [0.711, 6.48, 20.225], [0.724, 10.135, 20.221], [4.536, 2.867, 21.314], [4.565, 6.465, 21.266], [4.562, 10.155, 21.265], [2.148, 4.681, 21.318], [2.169, 8.306, 21.287], [2.15, 1.046, 21.311], [6.001, 4.663, 22.393], [6.007, 8.307, 22.309], [5.995, 1.063, 22.394], [2.779, 2.864, 23.104], [2.866, 6.532, 23.07], [2.857, 10.089, 23.066]]}}], "notes_on_the_results": {"notes": ["the search could add or remove atoms at the chemical potentials given, as if from a reservoir, and the interface energy includes what that gained; had the two crystals been their only source, with pure elements left over or the alloy's proportions shifted, the same cells would give 1.74 J/m², or less if those elements reacted in turn"]}, "run_times": ["structure search with the learned potential PET-MAD, 2 runs (104 to 211 atoms): 627 to 1,379 s each on 16 vCPUs (AMD EPYC).", "r²SCAN relaxation in our DFT code, 2 runs (104 to 211 atoms): 155 to 246 s each on 16 vCPUs (AMD EPYC).", "r²SCAN single point in our DFT code (104 atoms): 238 s on 16 vCPUs (AMD EPYC).", "r²SCAN single point in our DFT code (211 atoms): 199 s on 60 vCPUs (AMD EPYC)."]}